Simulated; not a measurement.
{"formula": "CsLi(NH2)2", "space_group": "P6_222", "property": "Seebeck coefficient against doping and temperature", "of": {"carriers": "holes"}, "method": {"name": "Boltzmann equation at a constant relaxation time, on r²SCAN's bands with spin–orbit coupling", "program": "The DFT code and BoltzTraP2 26.3.1", "known_error": "In our only tests with gaps over 1 eV in r²SCAN, on three oxides and TiCoSb, whose gaps reach 2.2 eV, it fell short of all 14 measured coefficients, typically by a third. Our checks add no k-points between the lines that a note describes, so a value can occasionally be off by several times what they show, above all where many bands cross near an edge, as in a supercell."}, "notes": ["Each mass is that of one parabolic band with as many holes and the same conductivity or Seebeck coefficient.", "The values without an axis are for grains of all orientations side by side.", "While one sign of carrier conducts, the coefficient depends on how the relaxation time changes with energy, and not on its length. The second set of values has scattering in proportion to the density of states, which in doped crystals missed measurements by more, nearly always falling short, and sometimes had the wrong sign.", "Doping only moves the Fermi level in the static crystal's bands, which is crude at 10²¹ per cm³. Phonon drag and polarons are left out, and whether the crystal can be so doped or so heated isn't calculated.", "The remaining notes are on the crystal's structure and ground state.", "The gap in r²SCAN is typically 20 to 30% too narrow, by our tests."], "caution": "Some of these results are doubtful; see the notes after them.", "values": {"net_doping_per_cm3": [1e+18, 1e+19, 1e+20, 1e+21], "seebeck_coefficient_microvolt_per_K": {"300 K": [779, 581, 382, 175], "600 K": [798, 599, 400, 195], "900 K": [816, 618, 419, 217]}, "seebeck_coefficient_with_scattering_by_density_of_states_microvolt_per_K": {"300 K": [804, 606, 406, 202], "600 K": [820, 622, 423, 218], "900 K": [827, 629, 430, 226]}, "seebeck_coefficient_by_axis_microvolt_per_K": {"a": {"300 K": [783, 585, 386, 184], "600 K": [815, 616, 417, 215], "900 K": [832, 633, 434, 233]}, "c": {"300 K": [778, 580, 380, 172], "600 K": [791, 593, 394, 188], "900 K": [810, 612, 413, 210]}}, "conductivity_over_relaxation_time_1e18_per_ohm_m_s": {"300 K": [0.0036, 0.036, 0.36, 3.6], "600 K": [0.003, 0.03, 0.3, 2.9], "900 K": [0.0025, 0.025, 0.25, 2.3]}, "conductivity_over_relaxation_time_by_axis_1e18_per_ohm_m_s": {"a": {"300 K": [0.0014, 0.014, 0.14, 1.3], "600 K": [0.0013, 0.013, 0.12, 1.2], "900 K": [0.0011, 0.011, 0.11, 1.1]}, "c": {"300 K": [0.0081, 0.081, 0.81, 8.0], "600 K": [0.0065, 0.065, 0.65, 6.1], "900 K": [0.0052, 0.052, 0.52, 4.8]}}, "fermi_level_below_the_valence_band_top_eV": {"300 K": [-0.19, -0.13, -0.07, 0.0], "600 K": [-0.4, -0.29, -0.17, -0.04], "900 K": [-0.63, -0.46, -0.28, -0.09]}, "conductivity_mass_in_electron_masses": {"300 K": [7.8, 7.8, 7.8, 7.9], "600 K": [9.4, 9.4, 9.4, 9.8], "900 K": [11, 11, 11, 12]}, "seebeck_mass_in_electron_masses": {"300 K": [9.2, 9.1, 9.0, 7.7], "600 K": [5.3, 5.3, 5.2, 4.6], "900 K": [4.1, 4.1, 4.0, 3.7]}, "highest_power_factor_over_relaxation_time_1e10_W_per_m_K2_s": {"300 K": 11, "600 K": 11, "900 K": 11}, "doping_at_that_power_factor_per_cm3": {"300 K": 9e+20, "600 K": 1e+21, "900 K": 1e+21}, "seebeck_coefficient_at_that_power_factor_microvolt_per_K": {"300 K": 190, "600 K": 199, "900 K": 217}, "gap_of_these_bands_eV": 2.86}, "structure": {"cell": {"a": 6.319, "c": 8.3}, "sites": [["Cs", "3c", 0.5, 0, 0], ["Li", "3b", 0, 0, 0.5], ["N", "6i", 0.1439, 0.2878, 0], ["H", "12k", 0.0957, 0.4039, 0.052]], "relaxed_in": "r²SCAN", "starting_structure": "a calculated one from the Materials Project"}, "ground_state": {"method": "r²SCAN", "program": "dft", "energy_above_hull_meV_per_atom": 0, "magnetic_order": "none"}, "notes_on_the_results": {"notes": ["The holes are so heavy that they may hop rather than move in bands, which the calculation assumes.", "The bands have a gap of 2.86 eV, against a gap of 2.86 eV without spin–orbit coupling.", "Within 0.3 eV of their top, the valence bands have maxima at M (one valley), at H (2 valleys, in one spin–orbit branch, 0.15 eV lower), at H (2 valleys, in one spin–orbit branch, 0.17 eV lower), at Γ (one valley, 0.18 eV lower) and further off at other points. Valleys with a barrier of under 15 meV between them count as one. Where the coupling parts the spins, a valley that is named for a point may lie beside it. Where two bands cross, the interpolation can make the crossing look like a valley.", "The sums count the calculated bands' states within 1.2 eV of the band edges, with BoltzTraP2's limit on the Fermi function's argument (fd._FD_XMAX) set to 60. For the second set, our script finds the mean squared velocity at each energy in bins of 0.005 meV, on up to eight randomly shifted k-meshes.", "BoltzTraP2 interpolated the bands from 165 k-points that symmetry leaves distinct, and misses further points near the edges by about 1 meV. The crystal's lattice planes lie up to 8.3 Å apart, so each k-point near a band edge was put on a line of 20 across the zone, at right angles to those planes. As a check, the sums were repeated with lines of half as many, and with a Fourier series that is smoother from one line to the next, each time with other random shifts. That changes the given tables of Seebeck coefficients and conductivities by 2% or less, with a coefficient's size taken as at least 86 μV/K and at most 500.", "The highest power factor is sought among the dopings of 10¹⁷ to 10²¹ per cm³ that give the coefficient the carriers' own sign, and leave the Fermi level within 0.5 eV of the gap. At 900 K it is still rising at one of those limits."]}, "run_times": {"this_property": ["r²SCAN+SOC single point with band energies, 2 runs (24 atoms, 48 k-points): 14 s (bands at 21 k-points) and 22 s (bands at 63 k-points) on 16 vCPUs (Intel Xeon).", "r²SCAN+SOC single point with band energies (24 atoms, 48 k-points, bands at 127 k-points): 57 s on 16 vCPUs (Intel Xeon).", "BoltzTraP2, band interpolation and Boltzmann transport, 3 runs (24 atoms, 16 bands): from 19 s (90 irreducible k-points) to 20 s (165 irreducible k-points) on 4 vCPUs (AMD EPYC), summing to 59 s.", "BoltzTraP2, band interpolation and search for valleys (24 atoms, 16 bands, 44 irreducible k-points): 2 s on 4 vCPUs (Intel Xeon).", "Together these used 29 vCPU-minutes."]}}